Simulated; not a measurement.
{"formula": "TaVTe3", "space_group": "C2/m", "property": "relaxed structure and formation energy", "method": {"name": "r²SCAN+rVV10", "program": "dft", "known_error": "On layered crystals in our tests, it missed measured formation enthalpies by 0.08 eV per atom and volumes by 1.9% on average. Its competing phases and elements may have used any of our builds. Put on one zero, their energies agreed within 0.13 meV per atom in nine of ten, but about one magnetic run in fifty ended in another state."}, "notes": ["A learned potential took the relaxation's first steps, and DFT finished it. No distortion of lower symmetry was looked for, except any that an order of spins or orbitals brings, so the crystal may be unstable against one.", "The values with spin–orbit coupling rest on a further run, with no atom moved and the spins started along c. All the others leave it out.", "The hull is built from a list of measured and predicted phases of these elements, in the same method. Most of those were relaxed by a learned potential and then loosely by DFT, which in a few left the potential's cell as it was.", "In our tests the cohesive energies of 22 transition metals missed by 0.4 eV per atom on average, and a compound carries its elements' errors in proportion.", "A label such as Te1 counts that element's sites, in the structure's order.", "The formation energy is relative to bcc Ta, bcc V and trigonal Te.", "Our list of phases has no other structure of this formula, so none was compared.", "r²SCAN+rVV10 can give a metal moments that are too large, or that the real one lacks, and can choose the wrong order."], "caution": "Some of these results are doubtful; see the notes after them.", "values": {"formation_energy_eV_per_atom": -0.419, "energy_above_hull_meV_per_atom": 91, "cohesive_energy_eV_per_atom": 4.58, "band_gap_eV": 0.0, "states_at_fermi_level_per_eV_per_atom": 0.13, "unenhanced_sommerfeld_coefficient_mJ_per_K2_per_mol_of_atoms": 0.3, "density_g_per_cm3": 7.92, "volume_Å3_per_atom": 25.78, "magnetic_order": "antiferromagnetic", "kind_of_order_is_decided_in_this_method": true, "net_moment_μB_per_formula_unit": 0.0, "formation_energy_with_spin_orbit_eV_per_atom": -0.414, "band_gap_with_spin_orbit_eV": 0.0, "states_at_fermi_level_with_spin_orbit_per_eV_per_atom": 0.16, "dimensions_of_bonding": 2, "is_polar": false, "nearest_neighbours_Å": {"V–Te": 2.66, "Ta–Te": 2.78}, "neighbours": {"Ta": "6 Te (2 at 2.78, 2 at 2.86 and 2 at 2.87 Å), 3 Ta (1 at 2.93 and 2 at 3.47 Å) and 2 V at 3.03 Å [TaTe₆ trigonal prism]", "V": "5 Te (3 at 2.66 and 2 at 2.70 Å), 2 Ta at 3.03 Å and 2 V at 3.22 Å", "Te1": "3 V (1 at 2.66 and 2 at 2.70 Å) and 1 Ta at 2.78 Å", "Te2": "2 V at 2.66 Å and 1 Ta at 2.78 Å", "Te3": "4 Ta (2 at 2.86 and 2 at 2.87 Å)"}, "lowest_mixture_of_other_formulas": [{"formula": "TaTe2", "space_group": "C2/m", "share_of_atoms": 0.6, "formation_energy_eV_per_atom": -0.428, "structure_is_from": "the Materials Project"}, {"formula": "VTe", "space_group": "P6_3/mmc", "share_of_atoms": 0.4, "formation_energy_eV_per_atom": -0.633, "structure_is_from": "the Materials Project"}], "energy_above_that_mixture_meV_per_atom": 91}, "structure": {"cell": {"a": 14.612, "b": 3.473, "c": 12.592, "beta": 126.2}, "sites": [["Ta", "4i", 0.0873, 0, 0.1427], ["V", "4i", 0.2625, 0, 0.6157], ["Te", "4i", 0.0861, 0, 0.3628], ["Te", "4i", 0.3233, 0, 0.3042], ["Te", "4i", 0.3939, 0, 0.0245]], "relaxed_in": "r²SCAN+rVV10", "before_relaxation": {"source": "a calculated one, made by putting other elements into a structure from the Materials Project or the Crystallography Open Database and relaxing it with the learned potential PET-OMat", "space_group": "C2/m", "cell": {"a": 16.243, "b": 3.392, "c": 12.782, "beta": 127.66}, "sites": [["Ta", "4i", 0.0837, 0, 0.1444], ["V", "4i", 0.2737, 0, 0.6076], ["Te", "4i", 0.0856, 0, 0.3673], ["Te", "4i", 0.2995, 0, 0.3002], ["Te", "4i", 0.4029, 0, 0.0266]]}}, "notes_on_the_results": {"notes": ["The states at the Fermi level are averaged over about 0.1 eV. Its bands overlap so little that this average may be what gives it most of them, so they and the Sommerfeld coefficient are only rough.", "Through its 6 Te, Ta shares a face with 1 Ta, edges with 4 Ta and 2 V, and a corner with 1 V. Through its 5 Te, V shares edges with 2 Ta and 4 V, and a corner with 1 Ta.", "The strongest bonds, judged by their lengths, form layers, and the shortest contact between those is Te–Te at 3.87 Å.", "It has no gap, as the valence and conduction bands overlap, by at least 0.03 eV.", "With spin–orbit coupling it has no gap, as the valence and conduction bands overlap by at least 0.04 eV. Without it there is none, as they overlap by at least 0.03 eV. The two overlaps come from different k-points, so a change in them needn't all be the coupling's.", "Its bands, in r²SCAN+rVV10, touch or overlap only slightly, and that functional can close a real gap."]}, "run_times": {"relaxation_and_ground_state": ["The learned potential PET-OMat, first guess at the structure, which DFT may not use (10 atoms): 11 s on 4 vCPUs (AMD EPYC).", "r²SCAN+rVV10 single point, 2 runs (10 atoms, 48 k-points, spin-polarised): 17 to 34 s each on 4 vCPUs (AMD EPYC).", "r²SCAN+rVV10 single point, 34 runs (light settings): from 7 s (10 atoms, 216 k-points) to 96 s (20 atoms, 120 k-points, spin-polarised) on 16 vCPUs (AMD EPYC), summing to 16 min.", "r²SCAN+rVV10 relaxation, 14 runs: from 22 s (10 atoms, 180 k-points, 7 steps) to 76 s (10 atoms, 225 k-points, spin-polarised, 8 steps) on 16 vCPUs (AMD EPYC), summing to 11 min.", "r²SCAN+rVV10 single point (20 atoms, 120 k-points, spin-polarised, light settings): 4.2 min on 16 vCPUs (AMD EPYC).", "r²SCAN+rVV10 single point with band energies, 3 runs (20 atoms, 200 k-points, spin-polarised): from 65 s (bands at 10 k-points) to 2.1 min (bands at 164 k-points) on 16 vCPUs (AMD EPYC), summing to 4.5 min.", "r²SCAN+rVV10 single point with density of states (20 atoms, 42 k-points, 336-point k-mesh for the density of states, spin-polarised): 2.1 min on 16 vCPUs (AMD EPYC).", "r²SCAN+rVV10+SOC single point with density of states (20 atoms, 42 k-points, 336-point k-mesh for the density of states): 24 min on 16 vCPUs (AMD EPYC).", "r²SCAN+rVV10+SOC single point with band energies (20 atoms, 42 k-points, bands at 14 k-points): 75 s on 16 vCPUs (AMD EPYC).", "Together these used 17 vCPU-hours."]}}